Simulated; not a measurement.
{"formula": "Ti2MnFe", "space_group": "Fm-3m", "property": "relaxed structure and formation energy", "method": {"name": "r²SCAN", "program": "dft", "known_error": "On magnetic metals in our tests, it missed measured formation enthalpies by 0.08 eV per atom and volumes by 2% on average. Its competing phases and elements may have used any of our builds. Put on one zero, their energies agreed within 0.13 meV per atom in nine of ten, but about one magnetic run in fifty ended in another state."}, "notes": ["A learned potential took the relaxation's first steps, and DFT finished it. No distortion of lower symmetry was looked for, except any that an order of spins or orbitals brings, so the crystal may be unstable against one.", "The hull is built from a list of measured and predicted phases of these elements, in the same method. Most of those were relaxed by a learned potential and then loosely by DFT, which in a few left the potential's cell as it was.", "In our tests the cohesive energies of 22 transition metals missed by 0.4 eV per atom on average, and a compound carries its elements' errors in proportion.", "The states at the Fermi level are averaged over about 0.1 eV.", "The formation energy is relative to ω-Ti (lower in r²SCAN than its usual form), antiferromagnetic δ-Mn (lower in r²SCAN than its usual form) and ferromagnetic bcc Fe.", "Our list of phases has no other structure of this formula, so none was compared.", "The relaxed crystal is itself among the listed phases, one from the Materials Project.", "r²SCAN puts the magnetic metals Cr, Fe and Co too low in energy beside many of their compounds, so one that has been made can seem unstable, most of all where that element is among its competing phases. In our tests, the formation energies of CoSb, Co₂P, Zr₂Co, HfCo₂, FeGe, FeSi and Cr₃Si lay about 0.1 to 0.2 eV per atom above measured ones, but those of Pt's alloys with Cr or Fe (CrPt₃, FePt, FePt₃ and Fe₃Pt) lay about as far below.", "r²SCAN can give a metal moments that are too large, or that the real one lacks, and can choose the wrong order."], "structure": {"cell": {"a": 6.085}, "sites": [["Ti", "8c", 0.25, 0.25, 0.25], ["Mn", "4a", 0, 0, 0], ["Fe", "4b", 0.5, 0.5, 0.5]], "relaxed_in": "r²SCAN", "before_relaxation": {"source": "a calculated one from the Open Quantum Materials Database", "space_group": "Fm-3m", "cell": {"a": 5.903}, "sites": [["Ti", "8c", 0.25, 0.25, 0.25], ["Mn", "4a", 0, 0, 0], ["Fe", "4b", 0.5, 0.5, 0.5]]}}, "values": {"formation_energy_eV_per_atom": -0.155, "energy_above_hull_meV_per_atom": 24, "cohesive_energy_eV_per_atom": 4.47, "band_gap_eV": 0.0, "states_at_fermi_level_per_eV_per_atom": 1.01, "unenhanced_sommerfeld_coefficient_mJ_per_K2_per_mol_of_atoms": 2.38, "density_g_per_cm3": 6.09, "volume_Å3_per_atom": 14.08, "magnetic_order": "ferrimagnetic", "kind_of_order_is_decided_in_this_method": true, "net_moment_μB_per_formula_unit": 1.92, "dimensions_of_bonding": 3, "is_polar": false, "nearest_neighbours_Å": {"Ti–Fe": 2.63, "Ti–Mn": 2.63}, "neighbours": {"Ti": "4 Fe at 2.63 Å, 4 Mn at 2.63 Å and 6 Ti at 3.04 Å", "Mn": "8 Ti at 2.63 Å and 6 Fe at 3.04 Å", "Fe": "8 Ti at 2.63 Å and 6 Mn at 3.04 Å"}, "lowest_mixture_of_other_formulas": [{"formula": "Ti6MnFe5", "space_group": "Cmmm", "share_of_atoms": 0.6, "formation_energy_eV_per_atom": -0.215, "structure_is_from": "Alexandria"}, {"formula": "TiMn", "space_group": "Pm-3m", "share_of_atoms": 0.4, "formation_energy_eV_per_atom": -0.124, "structure_is_by_analogy": true}], "energy_above_that_mixture_meV_per_atom": 24}, "run_times": {"relaxation_and_ground_state": ["The learned potential PET-OMat, first guess at the structure, which DFT may not use (4 atoms): 8 s on 4 vCPUs (Intel Xeon).", "r²SCAN single point, 3 runs (4 atoms, spin-polarised): from 9 s (6×6×6 k-mesh) to 11 s (864 k-points, light settings) on 4 vCPUs (AMD EPYC), summing to 29 s.", "r²SCAN relaxation, 3 runs (4 atoms): from 7 s (9×9×9 k-mesh, 5 steps) to 15 s (9×9×9 k-mesh, spin-polarised, 9 steps) on 4 vCPUs (AMD EPYC), summing to 32 s.", "r²SCAN relaxation, 3 runs (spin-polarised): from 11 s (4 atoms, 16×16×16 k-mesh, 7 steps) to 14 s (8 atoms, 392 k-points, 6 steps) on 16 vCPUs (AMD EPYC), summing to 37 s.", "r²SCAN single point, 17 runs (light settings): from 4 s (4 atoms, 9×9×9 k-mesh) to 23 s (8 atoms, 512 k-points, spin-polarised) on 4 vCPUs (AMD EPYC), summing to 3.3 min.", "r²SCAN single point with band energies (4 atoms, 16×16×16 k-mesh, bands at 132 k-points, spin-polarised): 17 s on 4 vCPUs (AMD EPYC).", "Together these used 29 vCPU-minutes."]}}